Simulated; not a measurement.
{"formula": "MoRh4Zn3", "space_group": "P4/mmm", "property": "electric field gradients and quadrupole couplings", "method": {"name": "r²SCAN", "program": "dft", "known_error": "In our tests on 74 crystals, 83 quadrupole couplings of various elements lay typically 10% from the measured ones, and within 25% four times in five, though small ones can be far off."}, "notes": ["The gradients are for atoms at rest. Vzz is the tensor's principal value of largest size. A coupling is the size of eQVzz/h, for the isotope's tabulated quadrupole moment Q (Stone, IAEA, INDC(NDS)-0833, 2021). A site's number counts its element's sites in the structure's order."], "caution": "Some of these results are doubtful; see the notes after them.", "structure": {"cell": {"a": 4.206, "c": 6.19}, "sites": [["Mo", "1a", 0, 0, 0], ["Rh", "4i", 0, 0.5, 0.2507], ["Zn", "1b", 0, 0, 0.5], ["Zn", "1c", 0.5, 0.5, 0], ["Zn", "1d", 0.5, 0.5, 0.5]], "relaxed_in": "r²SCAN", "starting_structure": "a calculated one from the Alexandria database"}, "values": {"sites": {"Mo": {"Vzz_1e21_V_per_m2": 1.11, "asymmetry": 0.0, "isotope": "95Mo", "quadrupole_coupling_size_MHz": 0.593, "highest_NQR_line_MHz": 0.178}, "Rh": {"Vzz_1e21_V_per_m2": -4.24, "asymmetry": 0.94}, "Zn1": {"Vzz_1e21_V_per_m2": -0.28, "asymmetry": 0.0, "Vzz_axis": "along c", "isotope": "67Zn", "quadrupole_coupling_size_MHz": 0.833, "highest_NQR_line_MHz": 0.25}, "Zn2": {"Vzz_1e21_V_per_m2": 0.66, "asymmetry": 0.0, "Vzz_axis": "along c", "isotope": "67Zn", "quadrupole_coupling_size_MHz": 1.95, "highest_NQR_line_MHz": 0.585}, "Zn3": {"Vzz_1e21_V_per_m2": -0.64, "asymmetry": 0.0, "Vzz_axis": "along c", "isotope": "67Zn", "quadrupole_coupling_size_MHz": 1.9, "highest_NQR_line_MHz": 0.57}}}, "ground_state": {"method": "r²SCAN", "program": "dft", "energy_above_hull_meV_per_atom": 16, "magnetic_order": "none"}, "notes_on_the_results": {"notes": ["At Mo and Rh, a coarser mesh of k-points may change the gradient by up to a quarter, or by 0.04 × 10²¹ V/m² where it is small.", "Where the asymmetry is near 1, Vzz's sign and axis say little."]}, "run_times": {"this_property": ["r²SCAN single point with electric field gradients (8 atoms, 3,528 k-points): 15 s on 16 vCPUs (AMD EPYC).", "r²SCAN single point with electric field gradients (8 atoms, 1,694 k-points): 32 s on 4 vCPUs (AMD EPYC).", "Together these used 6.1 vCPU-minutes."]}}